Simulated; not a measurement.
{"formula": "V3Zn2C", "space_group": "P4_132", "property": "optical response and colour of a metal", "method": {"name": "r²SCAN", "program": "dft", "known_error": "In our tests on 21 metals, its reflectance near 633 nm missed the measured one by 4 percentage points in the median, but by 19 to 28 in copper, TiN and AuAl₂, and in an earlier test by 38 in VN."}, "notes": ["The spectrum is that of independent particles, without local fields or spin–orbit coupling. The free electrons' damping isn't calculated, but taken as 0.1 eV. The transitions between bands are smeared by 0.1 eV, and their lifetimes, which would smooth peaks and dips, are left out.", "A reflectance is a flat surface's at normal incidence, and the colour is that of its mirror reflection in daylight. They and ε are means over polarisations. The film is free-standing and has that mean ε, and the sunlight is AM1.5G. The sphere is far smaller than the wavelength, and a value for a range is a mean over photon energy.", "The lowest plasmon is taken as the first energy at which ε₁ rises through zero with an ε₂ under 2, or under 5 if that zero is sharp. The strongest peak of energy loss can lie far higher. Over 8 eV ε₁ often grazes zero, so the plasmon can be many eV wide, and another zero could have counted. Its energy hasn't been tested against measurement."], "values": {"unscreened_plasma_energy_of_free_electrons_eV": 2.68, "lowest_plasmon_eV": 17.65, "interband_onset_eV": null, "reflectance_percent": {"450 nm": 53, "550 nm": 52, "633 nm": 55, "650 nm": 56}, "permittivity_at_633_nm": {"ε1": -0.08, "ε2": 22}, "interband_ε2": {"0.5 eV": 44, "0.75 eV": 35, "1 eV": 37, "1.25 eV": 34, "1.5 eV": 33, "2 eV": 21, "3 eV": 14, "5 eV": 12}, "plasmonic_quality_−ε1/ε2_at_633_nm": 0.0, "colour_CIELAB": {"L*": 78, "a*": 1, "b*": 1, "C*": 1}, "sunlight_absorbed_by_an_opaque_piece_percent": 43, "daylight_through_a_10_nm_film_percent": 22, "absorption_of_a_small_sphere_in_water_um2_per_um3": {"400 to 700 nm": 14, "700 to 1350 nm": 4.1}, "mean_interband_ε2_from_800_to_2500_nm": 35}, "structure": {"cell": {"a": 6.583}, "sites": [["V", "12d", 0.125, 0.2118, 0.4618], ["Zn", "8c", 0.0722, 0.0722, 0.0722], ["C", "4a", 0.375, 0.375, 0.375]], "relaxed_in": "r²SCAN", "starting_structure": "a calculated one from the Alexandria database"}, "ground_state": {"method": "r²SCAN", "program": "dft", "energy_above_hull_meV_per_atom": 9, "magnetic_order": "none"}, "notes_on_the_results": {"notes": ["The mean ε₁ first rises through zero at 0.62 eV, but with an ε₂ of 39 that is too damped to count as a plasmon. The lowest zero that is sharp, or has little loss, is the plasmon at 17.65 eV.", "Up to 8 eV, the mean ε₂ of the transitions between bands has a local peak of 13 at 4.8 eV. It is already over 1 at 0.3 eV, the lowest energy that is looked at, so no onset is given. A clear window, in which it stays under 1 just above the plasmon, is looked for only where the plasmon lies under 5 eV.", "Between 0.5 and 5 eV, a small sphere of it in water absorbs with its most prominent peak at 4.20 eV, where its cross-section for each volume is 37 μm² per μm³ and ε is 1.6 + 9.1i. The sphere's plasmon needs ε₁ near −3.5 and a small ε₂."]}, "run_times": {"this_property": ["r²SCAN single point with independent-particle optics (24 atoms, 256 k-points, 288 bands, k·p interpolation between the k-points): 2.7 min on 4 vCPUs (AMD EPYC)."]}}